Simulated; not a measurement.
{"title": "Diffusion of Na through WSi₂, by Si vacancies", "series": ["Guests in WSi₂, on the Si site", "Na in silicides, on a non-metal's site"], "method": "Plane-wave PAW DFT in our DFT code, in a neutral periodic cell of the ideal crystal, of fixed size, at 0 K, with no zero-point energy or spin–orbit coupling. The learned potential PET-OMat-S 1.0 proposed starting structures, and gives none of the values. r²SCAN relaxed them with quicker settings: a 2×2×2 k-mesh, a smearing of 0.2 eV, coarser grids, larger cores for a host's late metals, and plane waves that fade out around 390 eV. r²SCAN's energies are single points at those structures, on a 5×5×5 mesh (interpolated from a coarser one) with that cutoff at 390 eV and a search for lower electronic and magnetic states, and are extrapolated from a smearing of 0.1 eV to none. PBEsol, RPBE and optB86b-vdW gave single points on the coarse mesh, with spin only where r²SCAN has moments and with those structures stretched to each one's own lattice, and take r²SCAN's correction for the mesh.", "search": "The potential found 14 forms and tried 44 paths between them. r²SCAN then made 9 relaxations, screened the saddles that could matter by single points, and made 4 climbing-image elastic bands, from bent starts. No saddle's vibrations were calculated. The search allows one vacancy, within 4.7 Å of the guest, and at most one host atom on a wrong site, so it leaves out clusters of vacancies. This is diffusion through the perfect lattice, while in a real film grain boundaries are often much faster.", "definitions": "The migration barrier is the highest saddle of the lowest path found on which the guest can travel without end, over the defect's lowest form. The pair has to travel as a whole, so the vacancy must also get round the guest, or leave it and come back. A binding energy is positive where the two attract. The activation energies are the highest saddle over the lone guest on its site, with and without the cost of making the vacancy, and hold at low temperature while few guests are paired. But where a vacancy costs less than the binding energy, most guests on these sites are paired in equilibrium, so the one with equilibrium vacancies counts from the pair, and equals the migration barrier. Clusters aren't allowed for. A guest that prefers another sort of site has to pay that difference too. A removed host atom goes to a reservoir at either of two limits. Each is where the host meets that pure element (body-centred cubic W; diamond-cubic Si) or, if that comes first, where the other element's vacancies cost nothing. Each method has its own limits, which are named as in r²SCAN. These are outer bounds, which ignore antisites, the host's other compounds and any that the guest would form. A relaxation volume is by how much the defect would swell the crystal at a fixed shape (which the bulk modulus also assumes), and directions are on the conventional cell's three axes.", "known_errors": "Against measurements, the main method's activation energies with equilibrium vacancies, taken at a pure element's chemical potential or midway between the two and not at these records' narrower limits, were 51% off on average (2.25 eV, and at worst 101% too high, for Mo in MoSi₂) for 10 cases in TiC, ZrC, NbC, NiAl, MoSi₂, TiSi₂, CoSi₂ and TiN, and 9 were too high. That misses our mark for the values. The other functionals erred alike. The cell's size and the search's limits explain a part. The rest, which wasn't tested, is probably that real samples are off stoichiometry, and diffuse by clusters of defects or along boundaries. So diffusion in a real film may be many decades faster. The barrier wasn't checked apart from the other terms. In tests, a final mesh 1.6 times as dense moved 9 barriers by 0.01 eV on average (0.4% of their size, and 0.03 eV at most), and 21 vacancies' formation energies by 0.03 eV on average (1.4% of their size, and 0.13 eV at most). Cells of twice the size moved 14 barriers by 0.09 eV on average (3.0% of their size, and 0.39 eV at most), and 12 vacancies' formation energies by 0.07 eV on average (2.3% of their size, and 0.29 eV at most). VASP in our DFT code's place moved 7 barriers by 0.01 eV on average (0.3% of their size, and 0.02 eV at most), and 4 vacancies' formation energies by 0.01 eV on average (0.3% of their size, and 0.02 eV at most). The search can miss a lower path or form. Of 53 routes that a test searched again, twice as hard and with other potentials, 4 ended with a saddle or a resting form over 0.1 eV lower, and 2 with one that much higher, by up to 23% of the barrier. Binding energies are less sure in proportion. The denser mesh moved 7 of them by 0.03 eV on average (9% of their size, and 0.06 eV at most), and the larger cells moved 10 by 0.04 eV (10%, and 0.14 eV at most).", "doubts": ["Some of these results are doubtful; see the notes after them."], "host": {"name": "WSi₂", "structure": "tetragonal MoSi₂ type", "space_group": "I4/mmm (139)", "r²SCAN lattice constants, Å": [3.212, 3.212, 7.804], "r²SCAN bulk modulus, GPa": 234, "supercell": "192 sites, at least 15.03 Å from their images", "formation energy, eV per atom": {"r²SCAN": -0.31, "PBEsol": -0.45, "RPBE": -0.3, "optB86b-vdW": -0.31}, "r²SCAN mean Bader charges, e": {"W": 0.09, "Si": -0.04}, "r²SCAN chemical potentials, in eV from the pure elements'": {"W-rich": {"W": 0.0, "Si": -0.47}, "Si-rich": {"W": -0.94, "Si": 0.0}}}, "values": {"migration barrier, eV": {"r²SCAN": 1.05, "PBEsol": 0.99, "RPBE": 0.96, "optB86b-vdW": 0.9}, "vacancy's formation energy, eV": {"against pure Si": {"PBEsol": 2.3, "RPBE": 1.8, "optB86b-vdW": 1.94}, "W-rich": {"PBEsol": 1.63, "RPBE": 1.35, "optB86b-vdW": 1.48}, "Si-rich": {"PBEsol": 2.3, "RPBE": 1.8, "optB86b-vdW": 1.94}}, "activation energy with equilibrium vacancies, eV": {"W-rich": {"r²SCAN": 2.71, "PBEsol": 2.6, "RPBE": 2.27, "optB86b-vdW": 2.4}, "Si-rich": {"r²SCAN": 3.17, "PBEsol": 3.27, "RPBE": 2.73, "optB86b-vdW": 2.86}}, "binding energy of the lowest pair, eV": {"r²SCAN": -0.09, "PBEsol": 0.02, "RPBE": 0.03, "optB86b-vdW": -0.02}, "activation energy at a fixed concentration of vacancies, eV": {"r²SCAN": 1.15, "PBEsol": 0.96, "RPBE": 0.92, "optB86b-vdW": 0.92}, "r²SCAN binding energy of a pair 4.54 Å apart, partly with the quicker settings, eV": -0.48, "the path's highest hop that moves the guest": {"in which": "the guest moves 1.81 Å", "its top over the lowest pair, eV": {"r²SCAN": 0.24, "PBEsol": 0.23, "RPBE": 0.22, "optB86b-vdW": 0.24}}, "directions": "That barrier is for travel within the (0 0 1) plane or any equivalent. A vacancy that goes further than 4.7 Å from the guest wasn't tried, and might open more directions at that barrier.", "migration barrier in all three dimensions (an upper bound), eV": {"r²SCAN": 1.89, "PBEsol": 1.78, "RPBE": 1.7, "optB86b-vdW": 1.72}}, "rates": {"about": "Each is log₁₀ of a rate in s⁻¹, as ν exp(−E/kT) with that functional's energy. ν is 5.8 THz, the frequency in a sine-shaped well of the limiting hop's r²SCAN height, length and mass. That leaves out the entropy and the number of equivalent hops, which can add two or more decades, and an error of 0.1 eV is 0.75 decades at 400 °C.", "one pair's passages over the highest saddle": {"100 °C": {"r²SCAN": -1.5, "PBEsol": -0.6, "RPBE": -0.2, "optB86b-vdW": 0.5}, "400 °C": {"r²SCAN": 4.9, "PBEsol": 5.4, "RPBE": 5.6, "optB86b-vdW": 6.0}, "800 °C": {"r²SCAN": 7.8, "PBEsol": 8.1, "RPBE": 8.3, "optB86b-vdW": 8.5}}}, "the lowest form, in r²SCAN": {"form": "The guest is on a site of Si, 0.41 Å from its centre. Empty site: Si (2.2 Å from the guest).", "guest's nearest atoms' distances, Å": {"Si": [2.58, 2.58, 2.73, 2.82, 2.83, 2.83], "W": [2.62, 2.63, 2.83, 2.83, 3.08]}, "guest's Bader charge, e": 0.74, "guest's Bader volume, Å³": 6.4, "guest's moment, μB": 0.0, "relaxation volume, Å³": 4.5, "atoms around the guest (x y z from it, Å)": "Si -1.85 -1.35 -1.18; Si 1.35 1.85 -1.18; W 1.44 -1.43 1.65; W -0.32 0.32 -2.59; Si -0.25 0.25 2.71; Si -1.82 1.82 -1.14; W -1.92 -1.41 1.53; W 1.41 1.92 1.53; Si 2.83 0.15 0.17; Si -0.15 -2.83 0.17; W -1.90 1.90 1.50; Si -3.39 0.25 0.18; Si -0.25 3.39 0.18"}, "the highest saddle, in r²SCAN": {"on a hop in which": "an atom of Si moves 2.3 Å", "that atom's nearest atoms' distances, Å": {"W": [2.38, 2.44, 2.97], "Si": [2.53, 2.64, 2.68], "Na": [2.6]}, "guest's nearest atoms' distances, Å": {"Si": [2.58, 2.6, 2.6, 2.62, 2.64, 3.06, 3.11, 3.18], "W": [2.7, 2.71, 2.75, 2.77, 2.78]}, "guest's Bader charge, e": 0.72, "guest's Bader volume, Å³": 6.0, "guest's moment, μB": 0.0, "relaxation volume, Å³": 6.2, "atoms around the guest (x y z from it, Å)": "Si 1.58 -1.55 -1.32; Si -0.04 0.05 2.60; Si 1.00 2.25 -0.82; Si -1.65 -1.57 -1.30; Si -1.58 1.69 -1.27; W -0.07 0.00 -2.70; W 1.63 -1.65 1.40; W -1.71 -1.65 1.39; W 1.67 1.66 1.45; W -1.73 1.65 1.41; Si 3.06 0.06 0.03; Si -0.03 -3.11 0.05; Si -3.18 0.03 0.05"}, "path": {"about": "Energies here are r²SCAN's with the quicker settings, over form A, which is the lowest with the final ones. These hops can be repeated without end, and each round advances the guest by 1.61 Å along [1 0 0] on average.", "forms": {"A": {"energy, eV": 0.0, "form": "The guest is on a site of Si, 0.41 Å from its centre. Empty site: Si (2.2 Å from the guest)."}, "B": {"energy, eV": 0.81, "form": "The guest is on a site of Si, 0.04 Å from its centre. Empty site: Si (3.2 Å from the guest)."}}, "hops": [{"from": "A", "to": "B", "in which": "an atom of Si moves 2.3 Å", "top, eV": 1.04}, {"from": "B", "to": "A", "in which": "an atom of Si moves 2.3 Å", "top, eV": 1.04}, {"from": "A", "to": "A", "in which": "the guest moves 1.81 Å", "top, eV": 0.24}]}, "notes_on_the_results": {"doubts": ["In r²SCAN the guest and a vacancy on the Si sites still repel by 0.48 eV when 4.54 Å apart. If that comes from the cell's size, that site's solution, binding and activation energies are off by up to as much."]}, "run_times": ["r²SCAN relaxation of the perfect supercell, in our DFT code (192 atoms): 130 s on 16 vCPUs (AMD EPYC).", "r²SCAN single points at the full cutoff, on the fine mesh with a search for lower electronic states, and on the coarse mesh, in our DFT code, 8 runs (191 to 192 atoms): 602 to 1,484 s each on 32 vCPUs (AMD EPYC, Intel Xeon).", "single points in PBEsol, RPBE, optB86b-vdW, in our DFT code, 4 runs (191 to 192 atoms): 189 to 1,080 s each on 8 vCPUs (AMD EPYC).", "relaxations of a reference crystal or molecule in each functional, in our DFT code, 8 runs (1 to 8 atoms): 4 to 53 s each on 8 vCPUs (AMD EPYC).", "a search for forms and paths with the learned potential PET-OMat-S 1.0, which only proposes structures (191 atoms): 354 s on 8 vCPUs (AMD EPYC).", "a stretch of the search for the lowest path, which is many r²SCAN relaxations and elastic bands, in our DFT code (191 atoms): 2,059 s on 16 vCPUs (AMD EPYC).", "a search for single sites' forms with the learned potential PET-OMat-S 1.0, which only proposes structures, 2 runs (191 to 192 atoms): 48 to 248 s each on 4 vCPUs (AMD EPYC, Intel Xeon).", "r²SCAN relaxations of one site, in our DFT code, 2 runs (191 to 192 atoms): 141 to 188 s each on 8 vCPUs (AMD EPYC)."]}